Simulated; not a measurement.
{"formula": "Ni2PtSn", "space_group": "P4/mmm", "property": "band gap", "method": {"name": "HSE06, without phonons or spin–orbit coupling", "program": "dft", "known_error": "In our tests HSE06 closed several narrow gaps, of up to 0.3 eV, and an optical one of 0.75 eV. A zero can also be false where the real crystal has a lower symmetry."}, "values": {"band_gap_eV": 0.0, "band_gap_with_spin_orbit_eV": null}, "structure": {"cell": {"a": 3.866, "c": 3.712}, "sites": [["Ni", "2e", 0, 0.5, 0.5], ["Pt", "1a", 0, 0, 0], ["Sn", "1c", 0.5, 0.5, 0]], "relaxed_in": "r²SCAN", "starting_structure": "a calculated one from the Open Quantum Materials Database"}, "ground_state": {"method": "r²SCAN", "program": "dft", "energy_above_hull_meV_per_atom": 41, "band_gap_eV": 0.0, "band_gap_with_spin_orbit_eV": 0.0, "magnetic_order": "none"}, "notes_on_the_results": {"notes": ["HSE06 with spin–orbit coupling wasn't run, since so plain a metal would have no gap with it either."]}, "run_times": {"this_property": ["HSE06 single point with band energies (4 atoms, 250 k-points, bands at 7 k-points): 57 s on 16 vCPUs (AMD EPYC)."]}}